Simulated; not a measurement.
{"formula": "SrZnMnF6", "space_group": "P312", "property": "band gap and magnetic moments under pressure", "method": {"name": "r²SCAN+U (U = 1.7 eV on Mn), from cells of slightly less and more volume with the shape and atoms relaxed, at 0 K", "program": "dft", "known_error": "In our tests of r²SCAN on nine mostly stiff crystals without moments, the gap's dE/d ln V was on average 1.0 eV from the measured one and its dE/dP 7 meV per GPa, though a soft crystal's error per GPa can be many times that, and those tests say nothing of a magnet's slopes."}, "notes": ["The remaining notes are on the crystal's structure and ground state.", "In our tests on five chlorides and bromides, the gap in r²SCAN with a U was up to 1.5 eV too narrow. We have tested no fluoride, whose gap may be several eV too narrow.", "r²SCAN+U can choose the wrong magnetic order, or give one to a crystal that really has none."], "caution": "Some of these results are doubtful; see the notes after them.", "values": {"gap_slope_with_pressure_meV_per_GPa": 2.0, "gap_slope_with_log_volume_eV": -0.14, "least_direct_gap_slope_with_log_volume_eV": -0.37, "log_moment_slope_with_log_volume": 0.0, "hydrostatic_bulk_modulus_GPa": 69.0}, "structure": {"cell": {"a": 5.428, "c": 5.188}, "sites": [["Sr", "1a", 0, 0, 0], ["Zn", "1d", "1/3", "2/3", 0.5], ["Mn", "1f", "2/3", "1/3", 0.5], ["F", "6l", 0.0114, 0.3654, 0.283]], "relaxed_in": "r²SCAN+U (U = 1.7 eV on Mn)", "starting_structure": "a calculated one from the Alexandria database"}, "ground_state": {"method": "r²SCAN+U", "program": "dft", "energy_above_hull_meV_per_atom": 27, "band_gap_eV": 3.56, "magnetic_order": "ferromagnetic", "kind_of_order_is_decided_in_this_method": false}, "notes_on_the_results": {"notes": ["With 2% less and more volume (steps of 0.02 in ln V), and the shape and atoms relaxed, in the same magnetic order, the pressure changes by +1.44 and −1.32 GPa, which is a bulk modulus of 69.0 GPa. Each 1% of volume changes a by 0.21% and c by 0.59%.", "The r²SCAN+U gap changes by +2 meV when squeezed and by −3 meV when stretched, so dE/d ln V is −0.14 eV and dE/dP is 2.0 meV per GPa.", "The least direct gap changes by +7 meV when squeezed and by −8 meV when stretched, so its dE/d ln V is −0.37 eV and its dE/dP is 5.4 meV per GPa.", "The integral of the spin density's size, which is 0.56 μB per atom, changes by 0.00% when squeezed and by 0.00% when stretched, so d ln m/d ln V is 0.00. The net moment doesn't change.", "A slope of under 1 eV in the volume is within the method's error, so even its sign is unsure.", "The remaining notes are on the crystal's structure and ground state.", "The magnetic order is undecided, since the lowest states are too close to rank with confidence.", "The gap depends on the order: in r²SCAN+U and on the same k-points, another state, with opposed spins and no net moment, has a gap that is 0.17 eV wider."]}, "run_times": {"this_property": ["r²SCAN+U relaxation in a fixed cell, 5 runs (9 atoms, 7×7×7 k-mesh, spin-polarised): from 11 s (3 steps) to 21 s (4 steps) on 16 vCPUs (AMD EPYC), summing to 72 s.", "r²SCAN+U single point with band energies, 3 runs (9 atoms, 7×7×7 k-mesh, bands at 40 k-points, spin-polarised): 29 to 31 s each on 4 vCPUs (AMD EPYC), summing to 90 s.", "Together these used 25 vCPU-minutes."]}}